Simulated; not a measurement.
{"formula": "Sr3AsN", "space_group": "Pnma", "property": "dielectric response", "method": {"name": "r²SCAN perturbation theory for the field, and r²SCAN+rVV10 finite displacements for the vibrations, at 0 K", "program": "our DFT code", "known_error": "In our tests against measurements, in r²SCAN, electronic permittivities of main-group and closed-shell compounds were typically 4% too high (65 crystals), and static ones from 20 to 40 were 16% off (20, mostly measured at room temperature)."}, "notes": ["In our tests on crystals that have gaps under 1.5 eV and no Pb or Bi, the electronic permittivity was up to 40% off.", "The indices and the reflectance, at normal incidence, hold well below the gap and above the vibrations, and the polarisability is by Clausius and Mossotti's relation. A single permittivity is a mean over directions, and the single index and the reflectance follow from the mean electronic permittivity. The principal indices are listed lowest first, and the birefringence is their spread.", "Tensors have x along a and y in the plane of a and b, and a Born tensor is that of the atom at its site's listed position, with a row for each direction of the field. An element's sites are numbered in the structure's order.", "The listed frequencies are harmonic, at Γ and transverse, with each degenerate set given once. Stability away from Γ wasn't calculated.", "The remaining notes are on the crystal's structure and ground state.", "The gap in r²SCAN+rVV10 is typically 20 to 30% too narrow, by our tests."], "caution": "Some of these results are doubtful; see the notes after them.", "values": {"static_permittivity": 22.8, "electronic_permittivity": 6.98, "ionic_permittivity": 15.8, "refractive_index": 2.64, "principal_refractive_indices": [2.624, 2.64, 2.66], "birefringence": 0.036, "reflectance_below_the_gap": 0.203, "electronic_polarisability_Å3_per_formula_unit": 20.7, "static_permittivity_tensor": [[23.7, 0, 0], [0, 23.0, 0], [0, 0, 21.8]], "electronic_permittivity_tensor": [[7.08, 0, 0], [0, 6.97, 0], [0, 0, 6.89]], "born_charges_e": [{"site": "Sr1", "mean": 2.31, "tensor": [[2.31, 0, -0.15], [0, 2.39, 0], [-0.03, 0, 2.23]]}, {"site": "Sr2", "mean": 2.31, "tensor": [[2.33, 0.05, -0.05], [-0.03, 2.3, 0.21], [-0.01, 0.18, 2.29]]}, {"site": "As", "mean": -3.04, "tensor": [[-3.04, 0, 0.02], [0, -3.07, 0], [0.07, 0, -3.01]]}, {"site": "N", "mean": -3.89, "tensor": [[-3.93, -0.18, 0.27], [-0.21, -3.93, -0.18], [-0.31, 0.3, -3.81]]}], "infrared_active_frequencies_cm-1": [62, 70, 71, 84, 88, 98, 109, 112, 117, 117, 138, 146, 152, 164, 166, 170, 263, 265, 267, 285, 378, 382, 394, 403, 431], "permittivity_that_each_adds": [1.08, 0.86, 0.31, 0.41, 1.94, 0.31, 0.16, 2.34, 0.95, 1.06, 0.37, 0.12, 0.01, 0.03, 0.04, 0.04, 1.86, 1.98, 1.05, 0.77, 0.04, 0.03, 0.04, 0.01, 0.0], "other_optical_frequencies_cm-1": [47, 51, 54, 56, 58, 69, 82, 83, 87, 89, 111, 111, 118, 120, 121, 122, 123, 123, 127, 132, 136, 143, 143, 147, 159, 165, 184, 204, 220, 274, 292, 392], "highest_polar_longitudinal_frequency_cm-1": 432}, "structure": {"cell": {"a": 7.204, "b": 10.139, "c": 7.126}, "sites": [["Sr", "4c", 0.0159, 0.25, 0.0636], ["Sr", "8d", 0.21, 0.0336, 0.7096], ["As", "4c", 0.4642, 0.25, 0.9929], ["N", "4a", 0, 0, 0]], "relaxed_in": "r²SCAN+rVV10", "starting_structure": "a calculated one from the Open Quantum Materials Database"}, "ground_state": {"method": "r²SCAN+rVV10", "program": "our DFT code", "energy_above_hull_meV_per_atom": 0, "magnetic_order": "none"}, "notes_on_the_results": {"notes": ["The least direct gap is only 1.10 eV in r²SCAN+rVV10, whose gaps are usually too narrow, so the electronic permittivity and the figures that grow with it may be too large. In our tests r²SCAN's ε∞ was 7% above measurement in GaAs, but 29% in Cu₂O, whose band edge has d states.", "Of the 15.8 that the ions add to the mean permittivity, 2.34 comes from the vibration at 112 cm⁻¹ (kinetic energy 67% As and 33% Sr), 1.98 from that at 265 cm⁻¹ (95% N) and 1.94 from that at 88 cm⁻¹ (62% Sr and 37% As). The lowest vibration that adds 0.1 or more is at 62 cm⁻¹ (91% Sr), and adds 1.08. The polar vibrations' mean frequency, weighted by what each adds and taken over inverse squares, is 110 cm⁻¹.", "The lowest optical vibration's kinetic energy is 97% Sr, and the highest one's 97% N.", "The structure's symmetry forbids piezoelectricity.", "The remaining notes are on the crystal's structure and ground state.", "An estimate puts this formula's other structure higher. It rests on a stored DFT result in VASP's r²SCAN+rVV10, shifted by a fit to the scale of our DFT code's r²SCAN+rVV10. Only the shift depends on a structure that a learned potential relaxed."]}, "run_times": {"this_property": ["Our DFT code, r²SCAN+rVV10 finite-difference Γ-point phonons with their ground state (20 atoms, 54 k-points): 4.6 min on 16 vCPUs (Intel Xeon).", "Our DFT code, r²SCAN DFPT permittivity and Born charges with their ground state (20 atoms, 54 k-points, further k-points of its own for the field's response): 53 s on 16 vCPUs (AMD EPYC).", "Together these used 87 vCPU-minutes."]}}